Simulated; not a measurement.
{"formula": "Nb12O29", "space_group": "C2/m", "property": "a calculation that gave no result", "of": {"calculation": "small strains"}, "method": {"name": "small strains, for the crystal as relaxed in r²SCAN", "program": "The DFT code for the ground state"}, "notes": ["The remaining notes are on the crystal's structure and ground state.", "Without a U, r²SCAN can turn an insulating oxide or halide with moments into a metal.", "r²SCAN can give a metal moments that are too large, or that the real one lacks, and can choose the wrong order."], "caution": "The crystal's structure or ground state is in some doubt; see the notes after the results.", "structure": {"cell": {"a": 20.845, "b": 3.812, "c": 15.786, "beta": 113.1}, "sites": [["Nb", "4i", 0.0386, 0, 0.1305], ["Nb", "4i", 0.0669, 0, 0.6016], ["Nb", "4i", 0.1191, 0, 0.4032], ["Nb", "4i", 0.1447, 0, 0.871], ["Nb", "4i", 0.2228, 0, 0.1324], ["Nb", "4i", 0.3011, 0, 0.4002], ["O", "2a", 0, 0, 0], ["O", "4i", 0.031, 0, 0.4385], ["O", "4i", 0.0567, 0, 0.8672], ["O", "4i", 0.0771, 0, 0.2831], ["O", "4i", 0.0992, 0, 0.7235], ["O", "4i", 0.1377, 0, 0.1385], ["O", "4i", 0.1659, 0, 0.5729], ["O", "4i", 0.1895, 0, 0.0013], ["O", "4i", 0.2184, 0, 0.4163], ["O", "4i", 0.249, 0, 0.8586], ["O", "4i", 0.2704, 0, 0.2776], ["O", "4i", 0.3336, 0, 0.1396], ["O", "4i", 0.3664, 0, 0.5563], ["O", "4i", 0.4131, 0, 0.413], ["O", "4i", 0.4547, 0, 0.8508]], "relaxed_in": "r²SCAN", "starting_structure": "a calculated one from the Materials Project"}, "ground_state": {"method": "r²SCAN", "program": "dft", "energy_above_hull_meV_per_atom": 0, "magnetic_order": "ferromagnetic", "kind_of_order_is_decided_in_this_method": false}, "notes_on_the_results": {"notes": ["A strained cell's calculation didn't finish.", "The remaining notes are on the crystal's structure and ground state.", "The magnetic order is undecided, since the lowest states are too close to rank with confidence.", "The ground state's Fermi level lies about 0.7 eV above a gap of about 2.2 eV, with 2 electrons between them for every 41 atoms."]}, "run_times": {"this_calculation": ["r²SCAN relaxation in a fixed cell for the elastic constants, out of memory (41 atoms, 12×12×12 k-mesh, spin-polarised): 3.4 min on 32 vCPUs (Intel Xeon)."]}}